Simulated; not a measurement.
{"film": "amorphous In–Ga–Zn oxide (In:Ga:Zn = 1:3:2)", "defect": "one added H", "method": "Plane-wave PAW DFT in VASP 6.6.1, with the potentials In_d, Ga_d_GW, Zn, O and H, at 450 eV, in a periodic amorphous cell of about 72 metal atoms, made self-consistent at the one k-point (¼, ¼, ¼). Each run begins with a rough one in PBEsol, which in a charged cell gives a BRMIX warning, as it starts from neutral atoms. Every run is a single point at a structure that r²SCAN relaxed in our DFT code, in a cell that a learned potential had quenched. A defect's structure is a minimum from a search about one site. It needn't be the lowest there, nor its charge the stable one. The cell has one defect for about 100 O, and a uniform background cancels any charge. Its O are matched to the perfect film's by the least movement, which also names any vacant site, and a distance from the defect is from the nearest of that site and its H. r²SCAN and LAK are meta-GGAs, and HSE06 is a screened hybrid. A shift is a core electron's binding energy, as XPS sees it, less its element's mean in the perfect cell. An initial-state shift has no hole, and is that of the depth of r²SCAN's 1s level, for the metals too. A shift with the hole comes from the cost in total energy of taking an electron from one atom's O 1s, In 3d, Ga 2p or Zn 2p shell and out of the cell, while the valence electrons relax, without spin, and the atoms and the other core electrons are held. That cost less the 1s level's depth is set against its mean over eight O, or two atoms of that metal, drawn at random from the perfect cell, and the difference is added to the initial-state shift. A defect's cell is aligned with the perfect one on the levels of the half of the atoms that lie furthest from the defect. The atoms described are any hydroxyl's O, the nearest metal to any H on metal and, where electrons are trapped, the nearby metal or pair of metals whose spheres gain most s electrons in r²SCAN. Beside an H, those must also match the metals that hold the electrons in our DFT code. If that leaves no O or no metal, the most changed one is added, which is that within 4 Å whose 1s level the defect moves most, up or down. In, Ga and Zn count as bonded to O within 2.65, 2.35 and 2.5 Å, and to H within 2.45, 2.2 and 2.25, and H to O within 1.3.", "film's_making": "The film is modelled by 8 cubic, periodic and stoichiometric cells of 168 atoms, with no surface and no hydrogen of their own. A learned potential cooled each from a melt, at 10 K/ps from 1,900 to 700 K, at no pressure. r²SCAN relaxed the cells to zero pressure, though a cube keeps a shear stress of about 1 GPa, and aged them: it put a vacancy (neutral, and +2) or a proton at each O, or a hydride beside each metal atom, relaxed, undid that and relaxed again, and kept any form that was over 0.04 eV lower with no O–O or metal–metal bond. A wider search can still find lower ones. A sputtered or ALD film isn't made so, and its structure may differ.", "known_errors": "An initial-state shift can have the wrong sign beside a defect: in our first 450 or so defects, r²SCAN's hole added 0.4 to 1.0 eV at a hydroxyl, and took 0.3 to 1.0 eV from a metal with trapped electrons, 0.2 ± 0.1 from a hydride's metal and 0.1 ± 0.2 from an O beside a vacancy. Beside a charged defect that was alone, with no free carriers, the shifts would be roughly 0.2 eV higher for each positive charge and lower for each negative one, which can be 100% of them, and that isn't added. The few drawn atoms leave the zero of the shifts with a hole unsure by about 0.04 eV, or 8% of a shift of 0.5 eV. In five defects' cells, a cutoff of 600 eV or four k-points moved r²SCAN's shifts by at most 0.01 eV, or 2% of their mean size. Between gases, such shifts were within about 5% of those of PySCF with all electrons, though each metal had only two or three gases. No larger cell was tried, and no second code has repeated a film.", "lab_check": "Against hydroxyls' measured O 1s shifts in eight crystalline hydroxides and oxyhydroxides, r²SCAN's were 14% (0.16 eV) off on average, mostly too small, which passes our bar of 25%. LAK's and HSE06's were 12% off. In amorphous InGaZnO₄, ZnGa₂O₄ and ZnAl₂O₄, seven separations of O 1s from a metal's line, less the same in that metal's own oxide, were 92% (0.23 eV) off in r²SCAN, which misses that bar, though the sources themselves scatter by 0.1 to 0.3 eV. The shifts of metal–metal bonds in GaSe and InSe had the right sign and were 33% too small, but are too few for a test. No shift at a vacancy or a hydride was checked.", "series": "XPS shifts: added H atoms in amorphous In–Ga–Zn oxide (In:Ga:Zn = 1:3:2)", "cell": {"name": "cell 7, site 155", "atoms_with_no_defect": "In12 Ga36 Zn24 O96", "side_Å": 12.93, "film's_density_g/cm³": 5.48}, "charge": "−1", "hydrogen_is": "a hydroxyl", "atoms_within_4_Å_of_the_defect_or_described_below,_by_their_numbers_in_this_cell,_xyz_in_Å": "H 168: 0.00 0.00 0.00; O 91: -0.57 0.03 -0.78; O 79: 0.71 -1.31 1.67; Ga 20: -0.49 -1.87 -1.40; O 141: 0.43 1.84 1.47; O 164: 1.38 -1.53 -1.30; O 155: 2.48 0.37 0.80; Ga 12: 2.11 -1.61 0.41; Ga 34: 1.13 0.31 2.45; In 11: -1.74 1.78 1.11; In 7: 1.00 0.25 -2.55; Zn 50: -1.14 -1.81 1.77; Ga 31: 1.95 2.00 0.02; O 154: -2.36 -0.21 1.79; O 110: -1.77 -2.44 -0.09; O 147: 1.33 2.14 -1.71; Ga 32: -2.62 1.69 -1.27; Zn 65: -3.22 -0.99 0.23; O 142: -0.59 -1.19 -3.14; O 72: -3.26 -0.06 -1.50; O 138: -1.40 2.13 -2.60", "about_this_form": ["Its H is bonded as at charge +1, and metals nearby trap the two further electrons. Except in Ga-rich films with no In, such forms nearly always lie over their site's form at +1 in HSE06, even with the Fermi level at the conduction edge."], "atoms": [{"line": "O 1s of atom 91", "is": "a hydroxyl's O", "neighbours_(and_how_many_O_each_metal_has)": "Ga at 2.00 Å (5 O), In at 2.38 Å (6 O); H at 0.966 Å", "from_the_defect_Å": 0.97, "in_the_perfect_film": "Ga at 1.80 Å (4 O), In at 2.02 Å (4 O), Zn at 2.02 Å (4 O)", "moved_from_there_Å": 3.09, "initial-state_shift_in_r²SCAN_eV": -0.02, "of_which_the_change_from_the_perfect_film_eV": 0.03, "shift_with_the_hole_eV": {"r²SCAN": 0.44, "LAK": 0.61, "HSE06": 0.41}}, {"line": "In 3d of atom 11", "is": "a metal with a share of the trapped electrons", "neighbours": "O at 2.07, 2.19 and 2.20 Å; nearest metal Ga at 2.54 Å", "from_the_defect_Å": 2.72, "in_the_perfect_film": "O at 2.02, 2.04, 2.05 and 2.08 Å; nearest metal Zn at 2.87 Å", "moved_from_there_Å": 0.6, "s_electrons_gained_in_r²SCAN": 0.14, "initial-state_shift_in_r²SCAN_eV": 0.34, "of_which_the_change_from_the_perfect_film_eV": 0.36, "shift_with_the_hole_eV": {"r²SCAN": -0.13, "LAK": -0.11, "HSE06": -0.16}}, {"line": "Ga 2p of atom 32", "is": "a metal with a share of the trapped electrons", "neighbours": "O at 1.86, 1.87 and 1.89 Å; nearest metal In at 2.54 Å", "from_the_defect_Å": 3.36, "in_the_perfect_film": "O at 1.80, 1.83, 1.84 and 1.85 Å; nearest metal Ga at 2.85 Å", "moved_from_there_Å": 0.22, "s_electrons_gained_in_r²SCAN": 0.06, "initial-state_shift_in_r²SCAN_eV": 0.11, "of_which_the_change_from_the_perfect_film_eV": 0.29, "shift_with_the_hole_eV": {"r²SCAN": -0.34, "LAK": -0.37, "HSE06": -0.38}}], "other_atoms_within_4_Å": {"columns": "the atom (and its neighbours), its distance from the defect in Å, its initial-state shift in r²SCAN, and the change in that from the perfect film, in eV", "rows": ["O 79 (Ga2Zn) 2.24 0.00 0.16", "Ga 20 (5 O, was 4 O) 2.38 0.20 -0.26", "O 141 (InGa2Zn) 2.39 0.55 -0.07", "O 164 (InGa2) 2.43 -0.31 -0.57", "O 155 (Ga3Zn) 2.63 -0.13 0.10", "Ga 12 (5 O) 2.69 -0.06 -0.06", "Ga 34 (5 O) 2.71 0.15 0.15", "In 7 (6 O, was 5 O) 2.75 0.23 -0.08", "Zn 50 (4 O) 2.77 0.23 0.07", "Ga 31 (5 O) 2.79 0.14 0.07", "O 154 (InZn3, was InZn2) 2.97 -0.06 -0.15", "O 110 (InGaZn2) 3.02 0.54 -0.06", "O 147 (InGa2) 3.05 0.06 0.07", "Zn 65 (4 O) 3.38 0.21 -0.02", "O 142 (InGa2) 3.41 -0.12 -0.37", "O 72 (Ga2Zn) 3.59 0.10 -0.35", "O 138 (Ga2Zn) 3.64 -0.10 0.06"]}, "initial-state_shifts_in_r²SCAN_of_the_cell's_95_O_other_than_a_hydroxyl's": {"mean_change_from_the_perfect_film_of_the_10_within_4_Å_eV": -0.12, "greatest_eV": {"here": 0.85, "at_the_same_sites_in_the_perfect_film": 0.91}, "number_over_+0.8_eV": {"here": 1, "at_the_same_sites_in_the_perfect_film": 1}}, "rough_addition_to_the_shifts_beside_the_defect_if_it_were_alone,_with_no_background_or_free_carriers,_as_a_point_charge_in_the_film's_calculated_static_permittivity_eV": -0.23, "mean_seconds_for_one_hole_on_16_vCPUs,_with_the_last_two_starting_from_r²SCAN's_orbitals": {"the start in PBEsol": 297, "r²SCAN": 542, "LAK": 549, "HSE06": 3013}, "run_times": ["r²SCAN ground state, with core levels and field gradients, in VASP, 2 runs (168 to 169 atoms): 630 to 778 s each on 16 vCPUs (Intel Xeon).", "single points with a core hole in r²SCAN, then LAK, then HSE06, in VASP, 3 runs (169 atoms): 3,269 to 5,749 s each on 16 vCPUs (AMD EPYC, Intel Xeon).", "LAK ground state, with core levels and field gradients, in VASP (169 atoms): 957 s on 16 vCPUs (Intel Xeon).", "HSE06 ground state, with core levels and field gradients, in VASP (169 atoms): 2,899 s on 16 vCPUs (Intel Xeon)."]}